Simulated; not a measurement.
{"formula": "Nb12IrIn3", "space_group": "Pmmm", "property": "plasma frequency and Fermi velocity", "method": {"name": "r²SCAN", "program": "The DFT code and BoltzTraP2 26.3.1", "known_error": "In our tests on 28 metals, its plasma frequencies missed the measured ones by 13% in the median and were mostly too high, most of all in the magnets Fe and FeSn, at 1.7 and 2.6 times the measured."}, "notes": ["BoltzTraP2 interpolated the bands from 855 irreducible k-points. The sums over the Fermi surface are at 300 K, without spin–orbit coupling. The plasma frequency is Drude's, unscreened. All electrons are taken to have one mean free path λ, which isn't calculated. Correlations that make electrons heavier are left out."], "values": {"plasma_frequency_eV": 2.62, "rms_fermi_velocity_1e5_m_per_s": 2.2, "resistivity_times_mean_free_path_1e-16_ohm_m2": 17.6, "lowest_plasma_frequency_eV": 2.17, "highest_plasma_frequency_eV": 3.11, "resistivity_times_mean_free_path_along_best_axis_1e-16_ohm_m2": 14.2, "resistivity_times_mean_free_path_along_worst_axis_1e-16_ohm_m2": 21.7}, "structure": {"cell": {"a": 5.246, "b": 5.255, "c": 10.591}, "sites": [["Nb", "2i", 0.2575, 0, 0], ["Nb", "2j", 0.2435, 0, 0.5], ["Nb", "2r", 0, 0.5, 0.1158], ["Nb", "2r", 0, 0.5, 0.3692], ["Nb", "4v", 0.5, 0.257, 0.2412], ["Ir", "1f", 0.5, 0.5, 0], ["In", "1h", 0.5, 0.5, 0.5], ["In", "2q", 0, 0, 0.25]], "relaxed_in": "r²SCAN", "starting_structure": "a calculated one from the Alexandria database"}, "ground_state": {"method": "r²SCAN", "program": "dft", "energy_above_hull_meV_per_atom": 17, "magnetic_order": "none"}, "notes_on_the_results": {"notes": ["The plasma frequency is 3.11 eV along a, 2.50 along b and 2.17 along c, with a root mean square of 2.62. On their own k-mesh, these sums have 0.99 states per eV and atom at the Fermi level.", "The resistivity times λ is 14.2 × 10⁻¹⁶ Ω m² along a, 18.6 along b and 21.7 along c, with a harmonic mean of 17.6."]}, "run_times": {"this_property": ["r²SCAN single point with band energies, 7 runs (16 atoms, 168 k-points): from 13 s (bands at 132 k-points) to 39 s (bands at 320 k-points) on 16 vCPUs (AMD EPYC), summing to 3.1 min.", "BoltzTraP2, band interpolation and Boltzmann transport, 4 runs (16 atoms): from 3 s (11 bands, 60 irreducible k-points) to 6 s (11 bands, 855 irreducible k-points) on 4 vCPUs (Intel Xeon), summing to 19 s.", "Together these used 51 vCPU-minutes."]}}